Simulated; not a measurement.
{"material": "amorphous SiO₂/largely crystalline HfO₂ with an oxide layer of 75% Te and 25% Zr", "family": "dipole layers between amorphous silica and largely crystalline hafnia", "design": {"dopant": "Te", "codopant": "Zr", "share": 25}, "added_cations_1e14_per_cm2": {"Te": 5.44, "Zr": 1.81}, "method": "Learned potentials made this structure. NEP89 quenched the two films, and PET-MAD relaxed them, and then, with every mass set to 25 u, melted the middle of the stack at 5000 K, held it at 3200 K for 4.5 ps, cooled it to 1400 K in 9 ps and then to 100 K, and relaxed it. r²SCAN at 500 eV (PAW, Γ point, dipole correction) then relaxed it for up to 12 steps, towards 0.12 eV/Å. Atoms tagged 0 stayed where the potentials put them, and those tagged 2 moved as one body. The undoped stacks' and crystalline oxides' values were calculated beforehand in the DFT code, with the same PAW files. A threshold shift is the vacuum step of a blank, which is the same stack with a layer of HfO₂, less this stack's.", "check_against_measurements": "This method missed its check: for six elements, differences between mean shifts were 0.32 V off, where 0.25 was allowed and predicting no change gives 0.44. That supports a large change's direction, and not its size. The other quantities are unchecked. No measured shift was compared for Te. No measured shift was compared for Zr.", "limits": "There is no silicon channel, gate metal or fixed charge, and the layer was put at the interface by hand. The potentials have no explicit long-range electrostatics. PET-MAD's energies favour large dipoles more than r²SCAN's do, so it probably exaggerates differences between layers. The slab's free faces can set its gap. The melt's height is fixed by an assumed volume for each oxide, which the added thickness mostly repeats.", "note": "This is one small glass. Its step scatters from glass to glass by 0.6 to 1.2 V, depending on the layer, so only the mean of many is a prediction. A state's shares are as the DFT code divides it among the atoms, and another division would give other shares.", "zero_of_the_shifts": "The blank only adds HfO₂ to HfO₂, which should shift nothing, yet its vacuum step lies 0.26 ± 0.05 V from that of the stack with no layer, for an unknown cause. So the zero of these shifts is unsure by about that much, and those from the blank were mostly more negative than the measured ones.", "threshold_shift_of_all_cells_V": {"mean": -0.697, "standard_error": 0.067, "cells": 126, "mean_from_the_stack_with_no_layer": -0.439}, "r2SCAN": {"vacuum_step_hafnia_less_silica_eV": 0.446, "slab_gap_eV": 3.305, "highest_filled_state_shares": {"Si": 0.0, "O": 0.95, "Hf": 0.05, "Zr": 0.0, "Te": 0.0}, "lowest_empty_state_shares": {"Si": 0.01, "O": 0.42, "Hf": 0.01, "Zr": 0.07, "Te": 0.5}, "threshold_shift_V": -1.974, "largest_force_left_eV_per_angstrom": 0.097, "dopants": {"Te": {"effective_coordination_number": 2.98, "oxygen_bond_angstrom": 1.899, "share_of_its_oxygens_on_Si": 0.31, "share_of_its_oxygens_on_Hf": 0.19}, "Zr": {"effective_coordination_number": 5.19, "oxygen_bond_angstrom": 2.051, "share_of_its_oxygens_on_Si": 0.45, "share_of_its_oxygens_on_Hf": 0.36}}, "Si_O_Si_bridges": 43, "oxygens_on_one_Si": 10, "O_O_bonds": 0}, "structure_from_the_learned_potentials": {"cell_angstrom": [10.5, 10.5, 30.0], "elements": "Si O O O O O O O O O Si O Si O O Si Si Si O O O O Si O O O O O Si O O Si O O O Si Si O O O O O O O O Si O Si O O Si Si Si O Si Si Si Si O O Si O O Si O O O Si O O Si O O O Hf Hf Hf O O Hf Hf O O O O Hf O O O Hf O O Hf O O O Hf O O Hf Hf Hf O Hf O O O O Hf O Hf O O O Hf Hf O O O O Hf O Hf O Hf O O O O Hf O O O O O O O Hf O O O O Hf Hf O O O O Zr Te O O O O O Zr Te Te O O Te O Te O O Te O O", "tags": "101111111000101100001001001001001111110001001000101111111000110011000111211211111111222211121212121221211221222221112122212122121222112111211222111111111111111111111111", "positions_angstrom": [[6.253, 3.93, 11.578], [1.604, 3.578, 8.664], [9.011, 1.491, 9.867], [0.878, 2.642, 11.154], [9.53, 8.142, 11.861], [8.273, 9.573, 9.75], [7.546, 0.77, 11.947], [5.67, 4.912, 10.479], [5.414, 10.131, 10.823], [5.848, 6.997, 9.026], [1.526, 3.075, 7.13], [8.261, 9.441, 5.399], [8.42, 1.988, 11.301], [1.726, 1.472, 7.065], [7.098, 8.586, 11.838], [0.542, 8.704, 11.865], [8.939, 3.014, 6.045], [4.393, 4.19, 7.072], [9.164, 0.213, 7.522], [5.529, 4.785, 6.014], [3.819, 1.41, 9.978], [5.599, 0.946, 6.228], [9.341, 0.075, 5.905], [0.896, 1.95, 13.919], [7.541, 5.536, 7.584], [2.897, 3.779, 6.467], [5.275, 2.69, 11.956], [0.413, 10.182, 5.643], [8.28, 0.438, 8.843], [1.589, 7.444, 11.872], [4.138, 5.215, 8.305], [7.196, 8.347, 6.031], [1.549, 7.371, 9.247], [5.776, 10.148, 13.501], [0.582, 9.517, 10.445], [0.403, 2.915, 12.716], [1.664, 8.976, 9.375], [6.603, 4.712, 12.954], [1.435, 9.415, 7.883], [3.192, 10.084, 5.995], [8.231, 4.339, 5.342], [3.862, 0.585, 18.951], [5.116, 2.912, 7.768], [6.744, 0.899, 8.558], [8.27, 6.979, 9.884], [7.1, 5.345, 6.024], [7.702, 2.66, 7.069], [7.386, 6.855, 8.527], [3.052, 9.349, 10.109], [7.171, 6.848, 5.344], [1.686, 3.714, 10.258], [4.798, 5.908, 9.59], [3.829, 2.21, 11.39], [7.531, 3.266, 10.894], [4.242, 10.37, 9.773], [8.33, 8.338, 10.788], [6.462, 10.074, 12.027], [1.708, 10.411, 6.626], [7.702, 8.119, 7.561], [9.097, 1.572, 5.254], [3.77, 4.063, 16.454], [1.205, 5.212, 10.578], [4.488, 10.1, 8.224], [6.295, 1.896, 7.366], [9.335, 2.536, 12.516], [3.206, 1.299, 12.548], [5.653, 8.899, 6.049], [4.717, 10.113, 6.614], [10.487, 3.394, 6.556], [3.168, 3.623, 10.925], [2.022, 6.58, 10.563], [3.635, 6.478, 10.55], [4.698, 5.955, 24.746], [1.159, 7.82, 19.072], [5.058, 6.183, 19.154], [6.136, 9.458, 23.22], [10.366, 2.53, 19.557], [6.345, 7.897, 19.091], [4.86, 2.89, 16.898], [7.755, 0.747, 20.594], [2.493, 7.75, 20.59], [7.022, 5.61, 15.499], [6.396, 0.501, 19.065], [6.276, 2.42, 20.994], [2.256, 5.957, 24.695], [0.886, 2.458, 23.214], [9.948, 9.457, 24.746], [5.022, 0.708, 22.928], [3.708, 6.062, 20.732], [5.086, 2.195, 19.229], [6.325, 9.483, 21.123], [10.27, 7.708, 22.932], [5.033, 9.464, 19.48], [5.023, 7.706, 22.933], [8.836, 9.497, 20.792], [10.272, 4.208, 22.93], [10.351, 9.506, 19.42], [2.256, 2.458, 24.688], [1.088, 0.682, 19.183], [8.802, 4.206, 24.323], [6.139, 2.457, 23.224], [7.508, 4.088, 20.359], [9.948, 5.957, 24.746], [7.613, 7.801, 20.634], [3.646, 9.456, 20.937], [5.022, 4.206, 22.932], [2.297, 0.705, 22.732], [1.37, 4.17, 19.281], [0.887, 5.958, 23.22], [2.256, 9.461, 24.693], [3.55, 4.205, 24.32], [7.507, 2.46, 24.702], [7.55, 4.203, 22.739], [9.206, 7.267, 19.663], [2.765, 4.193, 20.67], [0.165, 5.967, 19.27], [7.549, 0.712, 22.739], [1.152, 2.405, 21.136], [7.549, 7.707, 22.738], [4.697, 9.456, 24.744], [3.55, 0.705, 24.318], [8.803, 2.482, 20.909], [6.136, 5.956, 23.222], [7.022, 2.944, 18.582], [3.551, 7.706, 24.321], [7.506, 9.46, 24.693], [6.545, 5.936, 21.009], [2.3, 4.209, 22.734], [1.112, 9.433, 21.101], [8.801, 7.706, 24.322], [9.95, 2.456, 24.743], [10.27, 0.706, 22.928], [4.644, 6.562, 14.022], [1.173, 6.035, 21.087], [4.697, 2.454, 24.746], [1.221, 10.139, 15.772], [1.845, 6.027, 15.197], [2.48, 0.675, 20.602], [7.507, 5.958, 24.695], [3.65, 2.339, 20.754], [0.054, 5.617, 17.254], [2.299, 7.707, 22.738], [0.887, 9.457, 23.218], [8.802, 0.707, 24.322], [7.649, 2.816, 15.883], [9.66, 9.166, 17.477], [3.716, 4.012, 14.787], [10.167, 2.787, 17.436], [6.556, 4.285, 17.014], [6.475, 6.4, 13.898], [4.599, 5.356, 17.052], [0.924, 9.603, 13.111], [3.791, 0.476, 15.215], [2.273, 3.69, 16.936], [9.327, 4.482, 19.67], [2.085, 0.438, 14.05], [2.699, 5.353, 13.746], [8.062, 1.252, 16.857], [6.383, 0.356, 16.154], [6.913, 5.381, 18.585], [10.081, 9.268, 15.681], [4.51, 4.171, 19.379], [0.481, 4.091, 16.287], [0.93, 4.361, 13.212], [3.859, 7.838, 18.932], [5.434, 1.157, 14.713], [9.189, 0.812, 19.14], [9.029, 0.375, 15.344]]}, "structure_after_r2SCAN": {"cell_angstrom": [10.5, 10.5, 30.0], "elements": "Si O O O O O O O O O Si O Si O O Si Si Si O O O O Si O O O O O Si O O Si O O O Si Si O O O O O O O O Si O Si O O Si Si Si O Si Si Si Si O O Si O O Si O O O Si O O Si O O O Hf Hf Hf O O Hf Hf O O O O Hf O O O Hf O O Hf O O O Hf O O Hf Hf Hf O Hf O O O O Hf O Hf O O O Hf Hf O O O O Hf O Hf O Hf O O O O Hf O O O O O O O Hf O O O O Hf Hf O O O O Zr Te O O O O O Zr Te Te O O Te O Te O O Te O O", "tags": "101111111000101100001001001001001111110001001000101111111000110011000111211211111111222211121212121221211221222221112122212122121222112111211222111111111111111111111111", "positions_angstrom": [[6.153, 3.882, 11.618], [1.604, 3.578, 8.664], [8.973, 1.5, 9.869], [0.75, 2.648, 11.158], [9.492, 8.157, 11.842], [8.265, 9.559, 9.727], [7.484, 0.696, 11.906], [5.611, 4.914, 10.532], [5.366, 10.1, 10.803], [5.848, 6.997, 9.026], [1.526, 3.075, 7.13], [8.261, 9.441, 5.399], [8.32, 1.95, 11.297], [1.726, 1.472, 7.065], [7.043, 8.524, 11.792], [0.505, 8.696, 11.854], [8.939, 3.014, 6.045], [4.393, 4.19, 7.072], [9.164, 0.213, 7.522], [5.529, 4.785, 6.014], [3.676, 1.327, 10.014], [5.599, 0.946, 6.228], [9.341, 0.075, 5.905], [0.802, 1.939, 13.908], [7.541, 5.536, 7.584], [2.897, 3.779, 6.467], [5.194, 2.61, 11.93], [0.413, 10.182, 5.643], [8.28, 0.438, 8.843], [1.54, 7.435, 11.846], [4.138, 5.215, 8.305], [7.196, 8.347, 6.031], [1.456, 7.336, 9.238], [5.715, 10.052, 13.477], [0.584, 9.527, 10.444], [0.256, 2.887, 12.724], [1.628, 8.935, 9.366], [6.472, 4.617, 13.022], [1.435, 9.415, 7.883], [3.192, 10.084, 5.995], [8.231, 4.339, 5.342], [3.276, 0.333, 19.103], [5.116, 2.912, 7.768], [6.744, 0.899, 8.558], [8.285, 6.963, 9.865], [7.1, 5.345, 6.024], [7.702, 2.66, 7.069], [7.386, 6.855, 8.527], [3.048, 9.232, 10.064], [7.171, 6.848, 5.344], [1.618, 3.682, 10.275], [4.786, 5.909, 9.602], [3.727, 2.129, 11.434], [7.436, 3.236, 10.911], [4.183, 10.321, 9.772], [8.298, 8.325, 10.77], [6.403, 10.006, 12.01], [1.708, 10.411, 6.626], [7.702, 8.119, 7.561], [9.097, 1.572, 5.254], [3.28, 3.842, 16.558], [1.164, 5.187, 10.589], [4.488, 10.1, 8.224], [6.295, 1.896, 7.366], [9.21, 2.463, 12.534], [3.122, 1.23, 12.608], [5.653, 8.899, 6.049], [4.717, 10.113, 6.614], [10.487, 3.394, 6.556], [3.076, 3.55, 10.971], [1.973, 6.556, 10.552], [3.584, 6.47, 10.51], [4.092, 5.692, 24.902], [0.577, 7.543, 19.226], [4.477, 5.92, 19.331], [5.531, 9.195, 23.376], [9.792, 2.276, 19.754], [5.764, 7.645, 19.243], [4.355, 2.656, 16.984], [7.156, 0.478, 20.754], [1.908, 7.48, 20.752], [6.647, 5.356, 15.671], [5.808, 0.244, 19.22], [5.691, 2.174, 21.131], [1.651, 5.694, 24.851], [0.281, 2.194, 23.37], [9.343, 9.193, 24.902], [4.416, 0.444, 23.084], [3.12, 5.79, 20.904], [4.504, 1.94, 19.374], [5.734, 9.217, 21.272], [9.665, 7.444, 23.088], [4.445, 9.203, 19.637], [4.418, 7.442, 23.089], [8.242, 9.224, 20.924], [9.667, 3.944, 23.086], [9.782, 9.24, 19.582], [1.651, 2.194, 24.844], [0.51, 0.43, 19.346], [8.197, 3.942, 24.479], [5.534, 2.193, 23.38], [6.936, 3.822, 20.544], [9.343, 5.693, 24.902], [7.028, 7.537, 20.783], [3.054, 9.196, 21.092], [4.417, 3.942, 23.088], [1.692, 0.441, 22.888], [0.794, 3.898, 19.412], [0.282, 5.694, 23.376], [1.651, 9.197, 24.849], [2.944, 3.941, 24.476], [6.902, 2.196, 24.858], [6.945, 3.939, 22.895], [8.605, 7.018, 19.755], [2.172, 3.929, 20.825], [-0.426, 5.707, 19.415], [6.944, 0.449, 22.895], [0.575, 2.159, 21.29], [6.944, 7.443, 22.894], [4.092, 9.192, 24.9], [2.945, 0.442, 24.474], [8.223, 2.221, 21.082], [5.531, 5.692, 23.378], [6.472, 2.688, 18.725], [2.946, 7.442, 24.478], [6.901, 9.197, 24.849], [5.945, 5.674, 21.161], [1.694, 3.945, 22.89], [0.516, 9.172, 21.241], [8.196, 7.443, 24.478], [9.345, 2.192, 24.899], [9.665, 0.443, 23.084], [4.432, 6.366, 14.114], [0.564, 5.763, 21.222], [4.092, 2.191, 24.902], [0.971, 10.174, 15.823], [1.514, 5.969, 15.304], [1.905, 0.419, 20.76], [6.902, 5.694, 24.851], [3.074, 2.084, 20.904], [-0.486, 5.321, 17.368], [1.694, 7.443, 22.894], [0.282, 9.194, 23.374], [8.197, 0.443, 24.479], [7.24, 2.677, 16.062], [9.383, 9.084, 17.509], [3.238, 3.837, 14.891], [9.658, 2.499, 17.57], [6.043, 4.062, 17.19], [6.248, 6.221, 14.092], [4.095, 5.129, 17.172], [0.853, 9.566, 13.124], [3.668, 0.173, 15.176], [1.769, 3.473, 17.031], [8.747, 4.212, 19.813], [1.933, 0.388, 14.122], [2.362, 5.28, 13.877], [7.726, 1.13, 17.01], [6.17, 0.148, 16.136], [6.345, 5.139, 18.762], [9.84, 9.292, 15.746], [3.894, 3.912, 19.485], [-0.032, 3.807, 16.432], [0.63, 4.366, 13.241], [3.272, 7.564, 19.107], [5.261, 0.978, 14.724], [8.611, 0.556, 19.317], [8.812, 0.403, 15.488]]}, "run_times": ["melt and quench of 2 cells with the learned potential PET-MAD, 64 runs (168 atoms): 2,189 to 7,628 s each on 4 vCPUs (AMD EPYC, Intel Xeon).", "r²SCAN relaxation, 128 runs (168 atoms): 124 to 956 s each on 16 vCPUs (AMD EPYC, Intel Xeon).", "HSE06 single point, 3 runs (168 atoms): 392 to 545 s each on 16 vCPUs (AMD EPYC)."]}